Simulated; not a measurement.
{"formula": "Tl2USb2S6", "space_group": "P-1", "property": "refractive index and optical absorption", "method": {"name": "r²SCAN+rVV10 by independent particles, moved to HSE06's gap, without excitons, local fields, phonons or spin–orbit coupling", "program": "dft", "known_error": "We have no test on magnets, and in our tests on 54 other crystals with direct gaps over 1.2 eV, it missed the refractive index measured below the gap by 3% on average."}, "notes": ["Spin–orbit coupling, which is left out, splits a partly filled f shell, and may change the gap and this spectrum markedly.", "The onsets share the error of HSE06's gap. We have no test on such magnets, and in our tests on four magnetic dioxides of actinides HSE06 missed the measured gap by 0.3 eV on average.", "The remaining notes are on the crystal's structure and ground state.", "A partly filled 5f shell has several states in r²SCAN, and a calculation can end in one that is up to 0.1 eV per atom above the lowest, with another gap and another ranking of the magnetic orders. An order of the 5f electrons can distort a crystal far more here than it really does: in our tests it strained a cubic one by 3.5%.", "The ground state's moments on uranium are the spins alone, without the orbital moments that spin–orbit coupling brings. The real moments on uranium, and their order, may be quite different, or they may vanish.", "r²SCAN puts the filled 5f levels of uranium too high and the empty ones too low, so the real gap may be much wider than r²SCAN's.", "With spin–orbit coupling a gap in r²SCAN+rVV10 is usually too narrow, so it needn't be nearer the real one than the gap without.", "r²SCAN+rVV10 can choose the wrong magnetic order, or give one to a crystal that really has none."], "caution": "The crystal's structure or ground state is in some doubt; see the notes after the results.", "structure": {"cell": {"a": 7.087, "b": 7.124, "c": 7.577, "alpha": 77.16, "beta": 69.44, "gamma": 60.75}, "sites": [["Tl", "2i", 0.2169, 0.6464, 0.4976], ["U", "1a", 0, 0, 0], ["Sb", "2i", 0.3271, 0.3338, 0.0214], ["S", "2i", 0.0061, 0.3651, 0.7875], ["S", "2i", 0.2126, 0.0464, 0.2116], ["S", "2i", 0.4119, 0.7327, 0.7937]], "relaxed_in": "r²SCAN+rVV10", "starting_structure": "a calculated one from the Alexandria database"}, "values": {"refractive_index_at_long_wavelengths": 2.62, "electronic_permittivity": 6.87, "refractive_index_at_589_nm": 2.81, "refractive_index_at_589_nm_by_polarisation": {"nearly perpendicular to the ab plane": 2.62, "at 38° from a": 2.88, "at 8° from b": 2.92}, "birefringence_at_long_wavelengths": 0.219, "birefringence_at_589_nm": 0.297, "abbe_number": null, "onset_of_direct_absorption_at_1_per_μm_eV": 2.41, "onset_above_band_gap_eV": 0.17, "onset_of_direct_absorption_at_10_per_μm_eV": 3.63, "direct_absorption_at_589_nm_per_μm": 0, "efficiency_of_an_ideal_solar_cell_0.5_μm_thick_by_direct_absorption_percent": 9.0}, "ground_state": {"method": "r²SCAN+rVV10", "program": "dft", "energy_above_hull_meV_per_atom": 44, "magnetic_order": "antiferromagnetic", "kind_of_order_is_decided_in_this_method": false}, "notes_on_the_results": {"notes": ["Every transition is moved up by 1.52 eV, which makes the least direct gap 2.41 eV, as in HSE06. The band gap in HSE06 is 2.24 eV, and without phonons nothing is absorbed between the two.", "The transition across r²SCAN+rVV10's least direct gap is forbidden or nearly so: its Kane energy 2|p|²/m is under 0.01 eV. The first transition at that point whose mean Kane energy is 1 eV or more lies 1.77 eV higher.", "Some polarisation reaches 1 per μm at 2.41 eV, and at 3.16 eV all of them do, a spread of 0.75 eV. The first polarisation lies at 6° from b and the last perpendicular to the ab plane, 85° apart. In between, the strongest absorption falls back to 0.26 per μm, at 2.81 eV.", "Up to 9 eV, the mean ε₂, smoothed by 0.1 eV, has a peak of 15 at 5.3 eV.", "The mean index rises by 0.1144 from 656 to 486 nm, for an Abbe number of 15.8, which doesn't count, since the crystal absorbs at or near those wavelengths.", "Sunlight (AM1.5G) offers 9.9 mA/cm² above the band gap of 2.24 eV, of which a film 500 nm thick on a mirror, with no reflection at its front, absorbs 5.1 by direct transitions. With only the radiative loss of a perfect absorber with that gap, a film's efficiency would be 9.0%. That is as uncertain as the absorption near the edge.", "The shift exceeds the gap that it corrects, so the strength of the absorption near the edge is uncertain. Where that absorption is strong, the index is uncertain too, even at long wavelengths. In a magnet one shift for all transitions is crude, and those within an ion's own shell, which colour many such crystals, are missing. Local fields, which are strong in a molecule or a molecular ion, would lower the index most along its bonds, and can halve the birefringence. With Tl and uranium, spin–orbit coupling could lower the edge by anything from almost nothing to about 1.2 eV, and no value from this spectrum is corrected for that. If p, d or f levels of Tl, uranium and Sb form a band edge, spin–orbit coupling mixes them, which can brighten a weak or forbidden transition, though not one that parity forbids, and can shrink the spread between polarisations. r²SCAN+rVV10 misplaces the f levels of uranium, so the transitions from or to them are unreliable.", "The remaining notes are on the crystal's structure and ground state.", "The crystal's relaxation began in space group C2/m with 11 atoms in the primitive cell, and didn't keep that symmetry.", "The magnetic order is undecided, since the lowest states are too close to rank with confidence.", "The gap depends on the order: in r²SCAN+rVV10 and on the same k-points, another state, with a net moment of 2.0 μB per formula unit, has a gap that is 0.11 eV narrower."]}, "run_times": {"this_property": ["HSE06 single point with band energies, 2 runs (22 atoms, 18 k-points, bands at 6 k-points, spin-polarised): 48 to 59 min each on 32 vCPUs.", "PBEsol+U single point, 2 runs (22 atoms, 4 k-points, spin-polarised): 19 s to 4.5 min each on 4 vCPUs (Intel Xeon).", "PBEsol+U search for the lowest filling of the orbitals (22 atoms, 4 k-points, spin-polarised, light settings): 4.6 min on 4 vCPUs (Intel Xeon).", "r²SCAN+rVV10 single point with independent-particle optics, with its SCF unconverged, 2 runs (22 atoms, 90 k-points, 135 empty bands, spin-polarised): 8.1 to 17 min each on 16 vCPUs (Intel Xeon).", "r²SCAN+rVV10 single point with independent-particle optics (22 atoms, 90 k-points, 135 empty bands, k·p interpolation between the k-points, spin-polarised): 68 min on 32 vCPUs (Intel Xeon).", "r²SCAN+rVV10 single point with independent-particle optics (22 atoms, 90 k-points, 1 k-point for the optics, 58 empty bands, spin-polarised): 33 min on 16 vCPUs (Intel Xeon).", "Together these used 109 vCPU-hours."]}}